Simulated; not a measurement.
{"formula": "Rb3Tl3ZnCl8", "space_group": "R-3m", "property": "Bader charges", "method": {"name": "r²SCAN+rVV10, with Bader's analysis of the density", "program": "our DFT code", "known_error": "In our tests on over 100 crystals, our DFT code's and VASP's mean charges of an element differed by 0.01 e in the median, and by about 0.3 e at most, in perchlorates, where our DFT code's match a calculation with all the electrons."}, "notes": ["A Bader charge is not an oxidation state: in a salt it's usually smaller, and in an alloy it also counts how the atoms share the space.", "Our own script averages the atoms' charges, and gives any maximum of the density on a bond between two like atoms of a non-metal or metalloid to those atoms.", "The values leave out spin–orbit coupling.", "The remaining notes are on the crystal's structure and ground state.", "Without spin–orbit coupling, the gap in r²SCAN+rVV10 of a halide of Tl or Pb is typically about 10% too narrow.", "With spin–orbit coupling a gap in r²SCAN+rVV10 is usually too narrow, so it needn't be nearer the real one than the gap without."], "values": {"mean_charges_e": {"Rb": 0.86, "Tl": 0.73, "Zn": 1.24, "Cl": -0.75}, "mean_basin_volumes_Å3": {"Rb": 27.7, "Tl": 32.8, "Zn": 10.8, "Cl": 32.7}}, "structure": {"cell": {"a": 9.017, "c": 21.629}, "sites": [["Rb", "9d", 0.5, 0, 0.5], ["Tl", "9e", 0.5, 0, 0], ["Zn", "3b", 0, 0, 0.5], ["Cl", "6c", 0, 0, 0.2513], ["Cl", "18h", 0.1311, 0.8689, 0.5671]], "relaxed_in": "r²SCAN+rVV10", "starting_structure": "a calculated one from the Alexandria database"}, "ground_state": {"method": "r²SCAN+rVV10", "program": "our DFT code", "energy_above_hull_meV_per_atom": 88, "magnetic_order": "none"}, "notes_on_the_results": {"notes": ["The basins leave out 11% of the cell, where the density is under 0.001 electrons per bohr³."]}, "run_times": {"this_property": ["Our DFT code, r²SCAN+rVV10 single point with Bader charges (15 atoms, 80 k-points): 54 s on 4 vCPUs (Intel Xeon)."]}}